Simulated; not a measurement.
{"series": "Permittivity and gap: perovskite ASnO₃, as a (111) film at −2% biaxial strain", "what_changes": "A", "about": "These values are gathered from the members' own records, and the series may have further members that aren't given here. A pair of members is compared in the methods that have both. The methods disagree on it if two put it in opposite orders, each by more than any stated margin, and it's otherwise too close to tell if one is within that margin. Signs are counted likewise. A percentage is null where the mean size is within the margin. Agreement between methods doesn't show that they're right.", "quantities": [{"quantity": "1000 over the static permittivity normal to the film", "methods_and_checks": ["DFT in VASP at 0 K, in small ordered cells, from structures that the learned potential PET-MAD proposed. Each functional has its own relaxations. A ferroelectric cell's permittivity is that of one frozen domain. So a dopant or strain that makes it more polar can lower it here, and yet raise it at room temperature, by bringing the Curie point nearer. No such permittivity has a check against measurements. Of the checks against measurements that bear on such cells, r²SCAN+rVV10 passed 2 and missed 1, as the members' records say."], "members": [{"member": "Ba", "note": "Its own record lists a doubt.", "r²SCAN+rVV10": 54.4, "PBEsol": 49.1, "LDA": 51.2}, {"member": "Sr", "r²SCAN+rVV10": 63.1, "PBEsol": 59.8, "LDA": 63.7}], "agreement": {"margin": 0.6, "all methods": {"on_each_member's_sign": {"agree": 2, "disagree": 0}, "on_each_pair's_order": {"agree": 1, "disagree": 0}}, "PBEsol against r²SCAN+rVV10": {"on_each_member's_sign": {"agree": 2, "disagree": 0}, "on_each_pair's_order": {"agree": 1, "disagree": 0}, "mean_difference": -4.3, "mean_absolute_difference_as_percent_of_the_mean_size": 7.3, "mean_absolute_difference_in_changes_between_members_as_percent_of_their_mean_size": 23.0}, "LDA against r²SCAN+rVV10": {"on_each_member's_sign": {"agree": 2, "disagree": 0}, "on_each_pair's_order": {"agree": 1, "disagree": 0}, "mean_difference": -1.3, "mean_absolute_difference_as_percent_of_the_mean_size": 3.2, "mean_absolute_difference_in_changes_between_members_as_percent_of_their_mean_size": 43.7}}}, {"quantity": "1000 over the mean static permittivity", "methods_and_checks": ["DFT in VASP at 0 K, in small ordered cells, from structures that the learned potential PET-MAD proposed. Each functional has its own relaxations. A ferroelectric cell's permittivity is that of one frozen domain. So a dopant or strain that makes it more polar can lower it here, and yet raise it at room temperature, by bringing the Curie point nearer. No such permittivity has a check against measurements. Of the checks against measurements that bear on such cells, r²SCAN+rVV10 passed 2 and missed 1, as the members' records say."], "members": [{"member": "Ba", "note": "Its own record lists a doubt.", "r²SCAN+rVV10": 59.1, "PBEsol": 52.3, "LDA": 54.6}, {"member": "Sr", "r²SCAN+rVV10": 68.5, "PBEsol": 64.4, "LDA": 68.2}], "agreement": {"margin": 0.6, "all methods": {"on_each_member's_sign": {"agree": 2, "disagree": 0}, "on_each_pair's_order": {"agree": 1, "disagree": 0}}, "PBEsol against r²SCAN+rVV10": {"on_each_member's_sign": {"agree": 2, "disagree": 0}, "on_each_pair's_order": {"agree": 1, "disagree": 0}, "mean_difference": -5.45, "mean_absolute_difference_as_percent_of_the_mean_size": 8.5, "mean_absolute_difference_in_changes_between_members_as_percent_of_their_mean_size": 28.7}, "LDA against r²SCAN+rVV10": {"on_each_member's_sign": {"agree": 2, "disagree": 0}, "on_each_pair's_order": {"agree": 1, "disagree": 0}, "mean_difference": -2.4, "mean_absolute_difference_as_percent_of_the_mean_size": 3.8, "mean_absolute_difference_in_changes_between_members_as_percent_of_their_mean_size": 44.7}}}, {"quantity": "the permittivity between fields of ±1 MV/cm normal to the film", "methods_and_checks": ["DFT in VASP at 0 K, in small ordered cells, from structures that the learned potential PET-MAD proposed. Each functional has its own relaxations. For such cells it has no check against measurements."], "members": [{"member": "Ba", "note": "Its own record lists a doubt.", "r²SCAN+rVV10": 18.4, "PBEsol": 20.3, "LDA": 19.5}, {"member": "Sr", "r²SCAN+rVV10": 15.9, "PBEsol": 16.7, "LDA": 15.7}], "agreement": {"margin": 0.6, "all methods": {"on_each_member's_sign": {"agree": 2, "disagree": 0}, "on_each_pair's_order": {"agree": 1, "disagree": 0}}, "PBEsol against r²SCAN+rVV10": {"on_each_member's_sign": {"agree": 2, "disagree": 0}, "on_each_pair's_order": {"agree": 1, "disagree": 0}, "mean_difference": 1.35, "mean_absolute_difference_as_percent_of_the_mean_size": 7.9, "mean_absolute_difference_in_changes_between_members_as_percent_of_their_mean_size": 44.0}, "LDA against r²SCAN+rVV10": {"on_each_member's_sign": {"agree": 2, "disagree": 0}, "on_each_pair's_order": {"agree": 1, "disagree": 0}, "mean_difference": 0.45, "mean_absolute_difference_as_percent_of_the_mean_size": 3.8, "mean_absolute_difference_in_changes_between_members_as_percent_of_their_mean_size": 52.0}}}, {"quantity": "the gap, in eV", "methods_and_checks": ["DFT in VASP at 0 K, in small ordered cells, from structures that the learned potential PET-MAD proposed. Each functional has its own relaxations, but for the hybrids and any G₀W₀, which are on the r²SCAN+rVV10 structures. Of the checks against measurements that bear on such cells, HSE06 passed 1 and missed none, as the members' records say."], "members": [{"member": "Ba", "note": "Its own record lists a doubt.", "r²SCAN+rVV10": 1.93, "PBEsol": 1.29, "LDA": 1.56, "HSE06": 2.95, "dielectric-dependent hybrid": 3.29}, {"member": "Sr", "r²SCAN+rVV10": 2.91, "PBEsol": 2.2, "LDA": 2.46, "HSE06": 3.89, "dielectric-dependent hybrid": 4.45}], "agreement": {"margin": 0.02, "all methods": {"on_each_member's_sign": {"agree": 2, "disagree": 0}, "on_each_pair's_order": {"agree": 1, "disagree": 0}}, "PBEsol against r²SCAN+rVV10": {"on_each_member's_sign": {"agree": 2, "disagree": 0}, "on_each_pair's_order": {"agree": 1, "disagree": 0}, "mean_difference": -0.675, "mean_absolute_difference_as_percent_of_the_mean_size": 27.9, "mean_absolute_difference_in_changes_between_members_as_percent_of_their_mean_size": 7.1}, "LDA against r²SCAN+rVV10": {"on_each_member's_sign": {"agree": 2, "disagree": 0}, "on_each_pair's_order": {"agree": 1, "disagree": 0}, "mean_difference": -0.41, "mean_absolute_difference_as_percent_of_the_mean_size": 16.9, "mean_absolute_difference_in_changes_between_members_as_percent_of_their_mean_size": 8.2}, "HSE06 against r²SCAN+rVV10": {"on_each_member's_sign": {"agree": 2, "disagree": 0}, "on_each_pair's_order": {"agree": 1, "disagree": 0}, "mean_difference": 1.0, "mean_absolute_difference_as_percent_of_the_mean_size": 41.3, "mean_absolute_difference_in_changes_between_members_as_percent_of_their_mean_size": 4.1}, "dielectric-dependent hybrid against r²SCAN+rVV10": {"on_each_member's_sign": {"agree": 2, "disagree": 0}, "on_each_pair's_order": {"agree": 1, "disagree": 0}, "mean_difference": 1.45, "mean_absolute_difference_as_percent_of_the_mean_size": 59.9, "mean_absolute_difference_in_changes_between_members_as_percent_of_their_mean_size": 18.4}}}]}